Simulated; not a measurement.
{"formula": "TiTa3N4", "space_group": "Pm-3m", "property": "core-level binding energy in X-ray photoemission", "of": {"line": "Ta 4f7/2"}, "method": {"name": "HSE06 without the valence electrons' spin–orbit coupling, with a core electron lifted to the Fermi level on one atom in a supercell of 64 atoms, and the valence electrons relaxed (ΔSCF)", "program": "dft", "known_error": "In our tests without moments, this calculation in HSE06 put 15 measured lines of elements past Ti too low by 0.4 to 2.8 eV, so only differences between one element's crystals should be set against measurements."}, "notes": ["By the DFT code's own estimate, its PAW data for the atom with the hole could move these energies by up to 0.25 eV.", "The energies are the calculation's own, with no measured line to set their scale. In the supercell, the DFT code's search for a lower state of the electrons was off. Satellites, vibrations and surfaces are left out."], "structure": {"cell": {"a": 4.361}, "sites": [["Ti", "1a", 0, 0, 0], ["Ta", "3c", 0, 0.5, 0.5], ["N", "1b", 0.5, 0.5, 0.5], ["N", "3d", 0.5, 0, 0]], "relaxed_in": "r²SCAN", "starting_structure": "an ordered model of a disordered alloy, made by putting other elements into a structure from the Materials Project or the Crystallography Open Database and relaxing it with the learned potential PET-OMat"}, "values": {"binding_energy_from_the_fermi_level_eV": 23.94, "counted_from": "the Fermi level"}, "ground_state": {"method": "r²SCAN", "program": "dft", "energy_above_hull_meV_per_atom": 265, "magnetic_order": "none"}, "notes_on_the_results": {"notes": ["The same calculation in plain r²SCAN gives 24.53 eV. Part of that difference is the core's own, and alike in all of the element's crystals.", "The energies include −0.09 eV, by which a finer search of the k-points moves their zero in the ground state's own functional."]}, "run_times": {"this_property": ["HSE06 single point (8 atoms, 256 k-points): 20 s on 16 vCPUs (AMD EPYC).", "HSE06 ΔSCF core-level binding energy from a ground state and a spin-polarised core-hole run (64 atoms, 32 k-points): 23 min on 32 vCPUs (AMD EPYC).", "r²SCAN single point (8 atoms, 256 k-points): 5 s on 4 vCPUs (AMD EPYC).", "r²SCAN ΔSCF core-level binding energy from a ground state and a spin-polarised core-hole run (64 atoms, 32 k-points): 77 s on 16 vCPUs (AMD EPYC).", "Together these used 13 vCPU-hours."]}}